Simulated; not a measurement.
{"material": "Ta₃B₄ on BAs(110)", "family": "metallic compounds on III–V and II–VI semiconductors", "design": {"semiconductor": "BAs", "face": "(110)", "contact": "Ta3B4"}, "name": "Ta₃B₄ on BAs(110)", "semiconductor": "BAs", "semiconductor_face": "(110)", "contact": "Ta3B4", "contact_structure": "relaxed from COD 1511517", "contact_space_group": "Immm", "spin": "none, so any magnetic order is left out", "terminating_element": null, "segregated_element": null, "method": "Periodic cells of alternating semiconductor and contact, each with two interfaces and its own orientation of the contact, which takes the strain. The learned potential PET-MAD chose each cell's endings and arrangement. Our DFT code then relaxed all but the semiconductor's middle in r²SCAN (PAW, 480 eV). A barrier joins r²SCAN's Fermi level to the bulk's HSE06 band edges through the electrostatic potential in that middle, with spin–orbit coupling in the valence edge. It and the interface energy are means of the cell's two interfaces. The interface energy is against the bulk semiconductor and the strained contact, whose strain energy is the learned potential's, at the chemical potentials given, and against the pure element for any added atoms. A relaxation has settled once its forces are under 0.12 eV/Å and the next step promises under 0.03 eV, or once they are under 0.35 eV/Å and two steps have gained under 0.03 eV.", "check_against_measurements": {"summary": "This method failed its comparison with measurements on such contacts. Against 47 published barriers of cleanly laid contacts on III–V crystals, nearly all pure metals and two on an antimony-covered face, it was 0.30 eV off (root mean square), and 0.19 eV too low on average. The difference between two contacts on one crystal was 0.22 eV off, which is worse than the 0.17 eV of predicting none, though the difference between two semiconductors under one metal did beat that. These compounds, the ordered alloys and interface energies are unchecked. So these values are this method's, and aren't known to be a real contact's.", "properties": {}}, "notes": ["with one cell, the barrier is that of the arrangement found, and another search could give a different one", "arsenic's chemical potential is against its layers as r²SCAN relaxed them, which lie much further apart than in grey arsenic", "every interface is clean and at 0 K; the search lets the outer 3 to 4 Å of each crystal mix, which for a reactive metal can take up most or all of the contact, as that may be only 11 Å thick", "the search is short and can miss the lowest arrangement, and the barriers have no image lowering or band bending", "the k-mesh is shifted to leave out the zone's centre, so states at a band's very edge aren't sampled; a negative barrier means that the Fermi level lies in the band, and its size is rough", "VASP supplied the band edges' small steps from the k-mesh to the true extrema, and the spin–orbit shift", "the cells aren't all stoichiometric, so the interface energy can hang on the chemical potentials, which are in the middle of any range that the two crystals allow; in some pairs it moves by more than 1 J/m² over that range"], "electron_barrier_eV": 1.36, "hole_barrier_eV": 0.4, "hse06_band_gap_eV": 1.76, "interface_energy_J_per_m2": 1.93, "values_are": "means over the cells", "cells_without_a_result": 0, "barrier_standard_error_eV": 0.14, "barrier_standard_error_is": "from the 0.14 eV by which such a contact's cells usually scatter", "chemical_potentials_against_the_elements_eV": {"B": -0.1, "As": -0.1, "Ta": -1.79}, "cells": [{"contact_face": "(001)", "contact_strains_percent": [3.0, 1.8], "area_angstrom2": 64.8, "formula": "As48B97Ta36", "electron_barrier_eV": 1.36, "hole_barrier_eV": 0.4, "interface_energy_J_per_m2": 1.93, "rough_electron_barriers_at_the_semiconductors_upper_and_lower_faces_from_the_field_in_its_middle_eV": [1.49, 1.22], "k_mesh": [4, 4, 1], "largest_force_eV_per_angstrom": 0.03, "relaxation_settled": true, "thickest_mixed_layer_angstrom": 0.0, "contact_atoms": 84, "contact_atoms_over_3.6_angstrom_from_the_semiconductors": 51, "structure_from_the_learned_potential": {"lattice_angstrom": [[6.769, 0.0, 0.0], [0.0, 9.573, 0.0], [-0.008, -1.485, 34.531]], "species": ["Ta", "Ta", "Ta", "Ta", "Ta", "Ta", "B", "B", "B", "B", "B", "B", "B", "B", "B", "B", "B", "B", "Ta", "Ta", "Ta", "Ta", "Ta", "Ta", "B", "B", "As", "As", "B", "B", "B", "B", "As", "As", "B", "B", "As", "As", "As", "As", "B", "B", "As", "As", "B", "B", "B", "B", "As", "As", "B", "As", "B", "As", "B", "As", "B", "As", "B", "As", "B", "As", "B", "As", "B", "As", "B", "As", "B", "As", "B", "As", "B", "As", "B", "As", "B", "As", "B", "As", "B", "As", "B", "As", "B", "As", "B", "As", "B", "As", "B", "As", "B", "As", "B", "As", "B", "As", "B", "As", "B", "As", "B", "As", "B", "As", "B", "B", "B", "As", "As", "B", "As", "As", "As", "As", "B", "B", "As", "As", "B", "Ta", "Ta", "Ta", "Ta", "Ta", "Ta", "B", "B", "B", "B", "B", "B", "B", "B", "B", "B", "B", "B", "Ta", "Ta", "Ta", "Ta", "Ta", "Ta", "B", "B", "B", "B", "B", "B", "B", "B", "B", "B", "B", "B", "Ta", "Ta", "Ta", "Ta", "Ta", "Ta", "Ta", "Ta", "Ta", "Ta", "Ta", "Ta", "B", "B", "B", "B", "B", "B", "B", "B", "B", "B", "B", "B"], "cartesian_positions_angstrom": [[5.08, 9.205, -14.815], [1.695, 9.205, -14.815], [5.08, 2.82, -14.755], [1.696, 2.82, -14.755], [5.08, 5.999, -14.709], [1.696, 5.999, -14.709], [6.772, 7.621, -13.905], [3.387, 7.621, -13.905], [3.386, 1.227, -13.9], [6.77, 1.227, -13.9], [3.386, 4.386, -13.843], [6.771, 4.386, -13.843], [3.388, 9.22, -13.097], [6.772, 9.22, -13.097], [3.389, 2.786, -12.977], [6.773, 2.786, -12.977], [3.388, 6.0, -12.942], [6.773, 6.0, -12.942], [5.079, 1.183, -12.2], [1.694, 1.183, -12.2], [5.08, 7.7, -12.171], [1.696, 7.7, -12.171], [5.08, 4.336, -12.027], [1.696, 4.336, -12.027], [6.773, 6.143, -11.175], [3.389, 6.143, -11.175], [6.774, 9.251, -10.653], [3.39, 9.251, -10.653], [5.08, 6.216, -10.444], [1.695, 6.216, -10.444], [5.078, 2.41, -10.202], [1.694, 2.41, -10.202], [6.772, 3.583, -9.971], [3.388, 3.583, -9.971], [6.773, 0.118, -8.517], [3.389, 0.118, -8.517], [1.696, 1.29, -8.441], [5.08, 1.29, -8.441], [5.08, 5.888, -8.442], [1.696, 5.888, -8.442], [3.388, 4.733, -8.294], [6.772, 4.733, -8.294], [6.772, 8.397, -6.877], [3.388, 8.397, -6.877], [5.08, 7.206, -6.841], [1.695, 7.206, -6.841], [1.695, 2.397, -6.693], [5.079, 2.397, -6.693], [3.387, 3.563, -6.657], [6.772, 3.563, -6.657], [0.001, -0.026, -5.108], [5.079, 6.014, -5.096], [0.001, 4.813, -5.044], [5.078, 1.163, -5.063], [3.386, -0.026, -5.108], [1.694, 6.014, -5.096], [3.386, 4.813, -5.044], [1.694, 1.163, -5.063], [1.692, 2.393, -3.384], [0.0, 8.376, -3.384], [1.692, 7.18, -3.384], [0.0, 3.59, -3.384], [5.077, 2.393, -3.384], [3.384, 8.376, -3.384], [5.077, 7.18, -3.384], [3.384, 3.59, -3.384], [3.384, 4.786, -1.692], [1.692, 1.197, -1.692], [3.384, 0.0, -1.692], [1.692, 5.983, -1.692], [0.0, 4.786, -1.692], [5.077, 1.197, -1.692], [0.0, 0.0, -1.692], [5.077, 5.983, -1.692], [5.077, 7.18, 0.0], [3.384, 3.59, 0.0], [5.077, 2.393, 0.0], [3.384, 8.376, 0.0], [1.692, 7.18, 0.0], [0.0, 3.59, 0.0], [1.692, 2.393, 0.0], [0.0, 8.376, 0.0], [0.0, 0.0, 1.692], [5.077, 5.983, 1.692], [0.0, 4.786, 1.692], [5.077, 1.197, 1.692], [3.384, 0.0, 1.692], [1.692, 5.983, 1.692], [3.384, 4.786, 1.692], [1.692, 1.197, 1.692], [1.692, 2.393, 3.384], [0.0, 8.376, 3.384], [1.692, 7.18, 3.384], [0.0, 3.59, 3.384], [5.077, 2.393, 3.384], [3.384, 8.376, 3.384], [5.077, 7.18, 3.384], [3.384, 3.59, 3.384], [3.388, 4.769, 5.126], [1.691, 1.221, 5.038], [3.389, 0.029, 5.051], [1.69, 5.947, 5.072], [-0.007, 4.77, 5.126], [5.075, 1.236, 5.063], [-0.008, 0.029, 5.051], [5.075, 5.954, 5.081], [1.688, 2.469, 6.661], [1.69, 7.172, 6.695], [5.072, 2.449, 6.739], [-0.0, 8.343, 6.713], [3.379, 8.344, 6.714], [5.074, 7.162, 6.726], [6.764, 3.655, 6.938], [3.384, 3.655, 6.94], [1.686, 1.142, 8.209], [5.071, 1.105, 8.266], [6.738, 9.405, 8.459], [3.409, 9.406, 8.46], [1.688, 6.364, 8.658], [5.072, 6.242, 8.725], [1.686, 2.842, 9.467], [0.114, 4.527, 10.005], [3.261, 4.527, 10.006], [6.767, 7.763, 10.28], [3.375, 7.763, 10.28], [3.364, 1.306, 10.309], [0.007, 1.305, 10.31], [5.071, 2.959, 10.954], [1.687, 9.312, 11.111], [1.686, 6.117, 11.093], [5.071, 9.307, 11.11], [5.071, 6.157, 11.099], [1.686, 2.876, 11.152], [5.07, 4.542, 11.832], [1.685, 4.524, 11.916], [1.685, 7.714, 11.96], [5.07, 7.719, 11.962], [5.07, 1.345, 11.967], [1.685, 1.303, 12.036], [3.383, 6.106, 12.818], [6.758, 6.105, 12.818], [6.73, 2.952, 12.821], [3.411, 2.951, 12.821], [3.388, 9.31, 12.872], [6.755, 9.31, 12.872], [1.685, 7.71, 13.747], [5.07, 7.71, 13.749], [1.685, 1.335, 13.772], [5.07, 1.347, 13.744], [1.685, 4.517, 13.728], [5.07, 4.527, 13.707], [1.685, 9.308, 14.725], [5.07, 9.312, 14.717], [1.685, 2.935, 14.703], [5.069, 2.94, 14.703], [1.685, 6.112, 14.692], [5.069, 6.112, 14.691], [6.761, 7.707, 15.401], [3.379, 7.707, 15.401], [6.757, 1.344, 15.408], [3.383, 1.344, 15.408], [6.759, 4.523, 15.394], [3.38, 4.523, 15.394], [1.685, 9.319, 17.201], [5.07, 9.319, 17.202], [1.686, 2.937, 17.219], [5.07, 2.937, 17.22], [1.686, 6.11, 17.204], [5.07, 6.11, 17.205], [6.762, 7.715, 17.886], [3.377, 7.715, 17.886], [6.762, 1.34, 17.909], [3.377, 1.34, 17.909], [6.762, 4.521, 17.915], [3.377, 4.521, 17.915], [6.762, 9.32, 18.848], [3.378, 9.32, 18.848], [6.763, 2.93, 18.894], [3.378, 2.93, 18.894], [6.762, 6.11, 18.86], [3.378, 6.11, 18.86]]}, "structure_relaxed_in_r2scan": {"lattice_angstrom": [[6.769, 0.0, 0.0], [0.0, 9.573, 0.0], [-0.007, -1.476, 34.598]], "species": ["Ta", "Ta", "Ta", "Ta", "Ta", "Ta", "B", "B", "B", "B", "B", "B", "B", "B", "B", "B", "B", "B", "Ta", "Ta", "Ta", "Ta", "Ta", "Ta", "B", "B", "As", "As", "B", "B", "B", "B", "As", "As", "B", "B", "As", "As", "As", "As", "B", "B", "As", "As", "B", "B", "B", "B", "As", "As", "B", "As", "B", "As", "B", "As", "B", "As", "B", "As", "B", "As", "B", "As", "B", "As", "B", "As", "B", "As", "B", "As", "B", "As", "B", "As", "B", "As", "B", "As", "B", "As", "B", "As", "B", "As", "B", "As", "B", "As", "B", "As", "B", "As", "B", "As", "B", "As", "B", "As", "B", "As", "B", "As", "B", "As", "B", "B", "B", "As", "As", "B", "As", "As", "As", "As", "B", "B", "As", "As", "B", "Ta", "Ta", "Ta", "Ta", "Ta", "Ta", "B", "B", "B", "B", "B", "B", "B", "B", "B", "B", "B", "B", "Ta", "Ta", "Ta", "Ta", "Ta", "Ta", "B", "B", "B", "B", "B", "B", "B", "B", "B", "B", "B", "B", "Ta", "Ta", "Ta", "Ta", "Ta", "Ta", "Ta", "Ta", "Ta", "Ta", "Ta", "Ta", "B", "B", "B", "B", "B", "B", "B", "B", "B", "B", "B", "B"], "cartesian_positions_angstrom": [[5.079, 9.192, -14.856], [1.694, 9.194, -14.853], [5.079, 2.814, -14.774], [1.694, 2.811, -14.771], [5.079, 6.001, -14.698], [1.694, 5.998, -14.698], [6.768, 7.628, -13.896], [3.389, 7.628, -13.896], [3.387, 1.222, -13.905], [6.77, 1.222, -13.905], [3.387, 4.374, -13.841], [6.77, 4.374, -13.841], [3.388, 9.213, -13.121], [6.769, 9.213, -13.121], [3.386, 2.787, -12.987], [6.771, 2.787, -12.987], [3.389, 5.984, -12.938], [6.768, 5.984, -12.938], [5.078, 1.166, -12.19], [1.694, 1.166, -12.191], [5.078, 7.7, -12.131], [1.694, 7.697, -12.129], [5.079, 4.341, -12.037], [1.694, 4.338, -12.039], [6.768, 6.142, -11.164], [3.389, 6.142, -11.164], [6.773, 9.248, -10.645], [3.384, 9.248, -10.645], [5.078, 6.21, -10.446], [1.694, 6.212, -10.446], [5.078, 2.4, -10.215], [1.694, 2.397, -10.214], [6.772, 3.582, -9.979], [3.384, 3.582, -9.979], [6.77, 0.108, -8.535], [3.386, 0.108, -8.535], [1.694, 1.289, -8.429], [5.078, 1.291, -8.43], [5.078, 5.882, -8.437], [1.694, 5.882, -8.437], [3.386, 4.726, -8.301], [6.771, 4.726, -8.301], [6.77, 8.398, -6.875], [3.386, 8.398, -6.875], [5.078, 7.206, -6.845], [1.693, 7.206, -6.845], [1.693, 2.394, -6.693], [5.078, 2.394, -6.693], [3.386, 3.56, -6.662], [6.77, 3.56, -6.662], [0.001, -0.025, -5.106], [5.077, 6.016, -5.098], [0.001, 4.814, -5.048], [5.077, 1.163, -5.06], [3.385, -0.025, -5.106], [1.693, 6.016, -5.098], [3.385, 4.814, -5.048], [1.693, 1.163, -5.06], [1.692, 2.393, -3.384], [0.0, 8.376, -3.384], [1.692, 7.18, -3.384], [0.0, 3.59, -3.384], [5.077, 2.393, -3.384], [3.384, 8.376, -3.384], [5.077, 7.18, -3.384], [3.384, 3.59, -3.384], [3.384, 4.786, -1.692], [1.692, 1.197, -1.692], [3.384, 0.0, -1.692], [1.692, 5.983, -1.692], [0.0, 4.786, -1.692], [5.077, 1.197, -1.692], [0.0, 0.0, -1.692], [5.077, 5.983, -1.692], [5.077, 7.18, 0.0], [3.384, 3.59, 0.0], [5.077, 2.393, 0.0], [3.384, 8.376, 0.0], [1.692, 7.18, 0.0], [0.0, 3.59, 0.0], [1.692, 2.393, 0.0], [0.0, 8.376, 0.0], [0.0, 0.0, 1.692], [5.077, 5.983, 1.692], [0.0, 4.786, 1.692], [5.077, 1.197, 1.692], [3.384, 0.0, 1.692], [1.692, 5.983, 1.692], [3.384, 4.786, 1.692], [1.692, 1.197, 1.692], [1.692, 2.393, 3.384], [0.0, 8.376, 3.384], [1.692, 7.18, 3.384], [0.0, 3.59, 3.384], [5.077, 2.393, 3.384], [3.384, 8.376, 3.384], [5.077, 7.18, 3.384], [3.384, 3.59, 3.384], [3.387, 4.764, 5.121], [1.691, 1.208, 5.037], [3.394, 0.021, 5.056], [1.691, 5.948, 5.069], [-0.004, 4.764, 5.121], [5.076, 1.23, 5.07], [-0.011, 0.021, 5.056], [5.076, 5.954, 5.076], [1.69, 2.458, 6.663], [1.69, 7.165, 6.704], [5.075, 2.449, 6.762], [-0.001, 8.336, 6.708], [3.382, 8.336, 6.708], [5.075, 7.143, 6.742], [6.772, 3.648, 6.913], [3.378, 3.648, 6.913], [1.689, 1.136, 8.214], [5.074, 1.082, 8.281], [6.753, 9.392, 8.458], [3.394, 9.392, 8.458], [1.689, 6.391, 8.641], [5.074, 6.259, 8.712], [1.689, 2.883, 9.483], [0.135, 4.575, 10.005], [3.243, 4.576, 10.006], [6.762, 7.744, 10.29], [3.384, 7.744, 10.29], [3.353, 1.306, 10.334], [0.024, 1.306, 10.335], [5.073, 2.958, 11.014], [1.688, 9.323, 11.129], [1.688, 6.098, 11.122], [5.073, 9.307, 11.14], [5.072, 6.159, 11.153], [1.688, 2.872, 11.173], [5.073, 4.537, 11.862], [1.688, 4.526, 11.949], [1.688, 7.714, 11.979], [5.073, 7.718, 11.999], [5.073, 1.351, 11.988], [1.688, 1.318, 12.06], [3.381, 6.103, 12.88], [6.763, 6.102, 12.88], [6.717, 2.948, 12.869], [3.428, 2.948, 12.869], [3.375, 9.314, 12.902], [6.77, 9.314, 12.902], [1.688, 7.71, 13.771], [5.072, 7.707, 13.781], [1.688, 1.337, 13.797], [5.072, 1.345, 13.781], [1.688, 4.518, 13.763], [5.072, 4.526, 13.751], [1.688, 9.308, 14.768], [5.072, 9.309, 14.762], [1.688, 2.939, 14.757], [5.072, 2.944, 14.75], [1.688, 6.115, 14.735], [5.072, 6.108, 14.732], [6.76, 7.712, 15.446], [3.384, 7.713, 15.446], [6.758, 1.344, 15.452], [3.386, 1.344, 15.452], [6.768, 4.517, 15.453], [3.377, 4.517, 15.453], [1.688, 9.32, 17.237], [5.072, 9.325, 17.235], [1.688, 2.935, 17.268], [5.072, 2.937, 17.273], [1.688, 6.106, 17.247], [5.072, 6.109, 17.244], [6.766, 7.717, 17.927], [3.378, 7.717, 17.927], [6.765, 1.338, 17.952], [3.379, 1.338, 17.952], [6.765, 4.526, 17.972], [3.379, 4.526, 17.972], [6.764, 9.319, 18.9], [3.38, 9.319, 18.9], [6.765, 2.93, 18.957], [3.379, 2.93, 18.957], [6.764, 6.111, 18.916], [3.38, 6.111, 18.916]]}}], "run_times": ["structure search with the learned potential PET-MAD, 3 runs (181 to 194 atoms): 1,116 to 1,175 s each on 16 vCPUs (AMD EPYC).", "r²SCAN relaxation in our DFT code (181 atoms): 160 s on 16 vCPUs (AMD EPYC).", "r²SCAN single point in our DFT code (181 atoms): 689 s on 16 vCPUs (AMD EPYC)."]}